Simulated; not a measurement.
{"formula": "Ta3B2", "space_group": "P4/mbm", "property": "shifts of the vibrations at Γ with pressure", "method": {"name": "harmonic modes at Γ, from force constants by perturbation theory in r²SCAN, in cells with 2% less and more volume, with the shape and atoms relaxed", "program": "The DFT code, with our own scripts for the modes and their slopes", "known_error": "In our only test on a metal, Sb, the slope was nearly twice the measured one, while in 14 insulators without moments, half of 62 measured slopes, all under 10 cm⁻¹ per GPa, were met within 0.4."}, "notes": ["A Grüneisen parameter is −d ln ν/d ln V, and a slope is that times the frequency over the bulk modulus, both at zero pressure and 0 K.", "In our tests, two codes' Grüneisen parameters differed by up to 0.15 for lines above 170 cm⁻¹, and mostly by up to 0.4 for those from 90 to 150, and none under 90 was compared. For a line near 90 cm⁻¹ that pressure softens fast, they were −5.9 and −4.4.", "The k-points can move a metal's low modes far: in our tests a denser mesh raised one by half in one metal, and made a large imaginary one real in another.", "The values leave out spin–orbit coupling."], "caution": "Some of these results are doubtful; see the notes after them.", "structure": {"cell": {"a": 6.183, "c": 3.286}, "sites": [["Ta", "2a", 0, 0, 0], ["Ta", "4h", 0.177, 0.677, 0.5], ["B", "4g", 0.3915, 0.8915, 0]], "relaxed_in": "r²SCAN", "starting_structure": "a calculated one from the Materials Project"}, "values": {"highest_mode_slope_cm-1_per_GPa": 4.0, "highest_mode_gruneisen_parameter": 1.77, "least_gruneisen_parameter_of_modes_from_50_cm-1": 1.1, "modes": [{"frequency_cm-1": 145, "symmetry": "A1g", "allowed_in": "Raman", "gruneisen_parameter": 1.5, "slope_cm-1_per_GPa": 0.8, "kinetic_energy_and_motion": "Ta 99%"}, {"frequency_cm-1": 154, "symmetry": "Eu", "allowed_in": "infrared", "gruneisen_parameter": 1.4, "slope_cm-1_per_GPa": 0.8, "kinetic_energy_and_motion": "Ta 99%"}, {"frequency_cm-1": 154, "symmetry": "A1u", "allowed_in": "neither Raman nor infrared", "gruneisen_parameter": 1.2, "slope_cm-1_per_GPa": 0.7, "kinetic_energy_and_motion": "Ta 100%"}, {"frequency_cm-1": 154, "symmetry": "B1g", "allowed_in": "Raman", "gruneisen_parameter": 1.1, "slope_cm-1_per_GPa": 0.7, "kinetic_energy_and_motion": "Ta 99%"}, {"frequency_cm-1": 155, "symmetry": "Eg", "allowed_in": "Raman", "gruneisen_parameter": 1.6, "slope_cm-1_per_GPa": 0.9, "kinetic_energy_and_motion": "Ta 100%"}, {"frequency_cm-1": 173, "symmetry": "B1u", "allowed_in": "neither Raman nor infrared", "gruneisen_parameter": 1.64, "slope_cm-1_per_GPa": 1.0, "kinetic_energy_and_motion": "Ta 99%"}, {"frequency_cm-1": 188, "symmetry": "B2g", "allowed_in": "Raman", "gruneisen_parameter": 1.41, "slope_cm-1_per_GPa": 1.0, "kinetic_energy_and_motion": "Ta 100%"}, {"frequency_cm-1": 190, "symmetry": "Eu", "allowed_in": "infrared", "gruneisen_parameter": 1.23, "slope_cm-1_per_GPa": 0.9, "kinetic_energy_and_motion": "Ta 99%"}, {"frequency_cm-1": 200, "symmetry": "A2g", "allowed_in": "neither Raman nor infrared", "gruneisen_parameter": 1.28, "slope_cm-1_per_GPa": 0.9, "kinetic_energy_and_motion": "Ta 99%"}, {"frequency_cm-1": 202, "symmetry": "A2u", "allowed_in": "infrared", "gruneisen_parameter": 1.45, "slope_cm-1_per_GPa": 1.1, "kinetic_energy_and_motion": "Ta 100%"}, {"frequency_cm-1": 227, "symmetry": "Eu", "allowed_in": "infrared", "gruneisen_parameter": 1.62, "slope_cm-1_per_GPa": 1.4, "kinetic_energy_and_motion": "Ta 100%"}, {"frequency_cm-1": 491, "symmetry": "Eu", "allowed_in": "infrared", "gruneisen_parameter": 1.7, "slope_cm-1_per_GPa": 3.1, "kinetic_energy_and_motion": "B 96%; shifts B₂ groups"}, {"frequency_cm-1": 498, "symmetry": "A2u", "allowed_in": "infrared", "gruneisen_parameter": 1.62, "slope_cm-1_per_GPa": 3.0, "kinetic_energy_and_motion": "B 96%; shifts B₂ groups"}, {"frequency_cm-1": 507, "symmetry": "Eg", "allowed_in": "Raman", "gruneisen_parameter": 1.57, "slope_cm-1_per_GPa": 2.9, "kinetic_energy_and_motion": "B 100%; turns B₂ groups"}, {"frequency_cm-1": 518, "symmetry": "B1u", "allowed_in": "neither Raman nor infrared", "gruneisen_parameter": 1.58, "slope_cm-1_per_GPa": 3.0, "kinetic_energy_and_motion": "B 99%; shifts B₂ groups"}, {"frequency_cm-1": 541, "symmetry": "Eu", "allowed_in": "infrared", "gruneisen_parameter": 1.63, "slope_cm-1_per_GPa": 3.2, "kinetic_energy_and_motion": "B 97%; shifts B₂ groups"}, {"frequency_cm-1": 558, "symmetry": "A1g", "allowed_in": "Raman", "gruneisen_parameter": 1.98, "slope_cm-1_per_GPa": 4.1, "kinetic_energy_and_motion": "B 99%; stretches B–B"}, {"frequency_cm-1": 575, "symmetry": "A2g", "allowed_in": "neither Raman nor infrared", "gruneisen_parameter": 1.5, "slope_cm-1_per_GPa": 3.2, "kinetic_energy_and_motion": "B 99%; turns B₂ groups"}, {"frequency_cm-1": 577, "symmetry": "B1g", "allowed_in": "Raman", "gruneisen_parameter": 1.53, "slope_cm-1_per_GPa": 3.2, "kinetic_energy_and_motion": "B 99%; turns B₂ groups"}, {"frequency_cm-1": 614, "symmetry": "B2g", "allowed_in": "Raman", "gruneisen_parameter": 1.77, "slope_cm-1_per_GPa": 4.0, "kinetic_energy_and_motion": "B 100%; stretches B–B"}], "bulk_modulus_GPa": 271, "percent_change_of_axes_for_1_percent_of_volume": {"a": 0.32, "c": 0.36}}, "ground_state": {"method": "r²SCAN", "program": "dft", "energy_above_hull_meV_per_atom": 0, "magnetic_order": "none"}, "notes_on_the_results": {"notes": ["If it's really a metal, free electrons largely hide the infrared lines.", "A separate calculation of its harmonic spectrum, by frozen waves, found no imaginary mode at its own wavevectors."]}, "run_times": {"this_property": ["r²SCAN relaxation in a fixed cell, 5 runs (10 atoms, 704 k-points): from 5 s (1 step) to 10 s (4 steps) on 16 vCPUs (AMD EPYC), summing to 37 s.", "r²SCAN DFPT Γ-point phonons with their ground state, 3 runs (10 atoms, 704 k-points): 3.2 to 3.9 min each on 16 vCPUs (AMD EPYC), summing to 11 min.", "Together these used 3.0 vCPU-hours."]}}